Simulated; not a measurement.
{"formula": "UTa3O10", "space_group": "Fddd", "property": "refractive index and optical absorption", "method": {"name": "r²SCAN+U by independent particles, moved to HSE06's gap, without excitons, local fields, phonons or spin–orbit coupling", "program": "dft", "known_error": "We have no test on magnets, and in our tests on 54 other crystals with direct gaps over 1.2 eV, it missed the refractive index measured below the gap by 3% on average."}, "notes": ["In a magnet one shift for all transitions is crude, and those within an ion's own shell, which colour many such crystals, are missing. With uranium, spin–orbit coupling could lower the edge by anything from almost nothing to about 1.2 eV, and no value from this spectrum is corrected for that. If p, d or f levels of uranium form a band edge, spin–orbit coupling mixes them, which can brighten a weak or forbidden transition, though not one that parity forbids, and can shrink the spread between polarisations. r²SCAN+U misplaces the f levels of uranium, so the transitions from or to them are unreliable.", "Spin–orbit coupling, which is left out, splits a partly filled f shell, and may change the gap and this spectrum markedly.", "The onsets share the error of HSE06's gap. We have no test on such magnets, and in our tests on four magnetic dioxides of actinides HSE06 missed the measured gap by 0.3 eV on average.", "Coordinates of k are in the reciprocal axes of the conventional cell.", "The remaining notes are on the crystal's structure and ground state.", "The ground state's moments on uranium are the spins alone, without the orbital moments that spin–orbit coupling brings. The real moments on uranium, and their order, may be quite different, or they may vanish.", "In our tests on UO₂, CeO₂ and CeF₃, the gap in r²SCAN+U was about 1 to 3 eV too narrow (against the measured gaps in Chen and Kaltsoyannis, J. Phys. Chem. C 126, 11426, 2022; Lukens et al., Chemical Science, 2023; and Itoh et al., Journal of Luminescence, 2009).", "With spin–orbit coupling a gap in r²SCAN+U is usually too narrow, so it needn't be nearer the real one than the gap without.", "r²SCAN+U can choose the wrong magnetic order, or give one to a crystal that really has none."], "caution": "Some of these results are doubtful; see the notes after them.", "values": {"refractive_index_at_long_wavelengths": 2.08, "electronic_permittivity": 4.31, "refractive_index_at_589_nm": 2.13, "refractive_index_at_589_nm_by_polarisation": {"along a": 2.09, "along b": 2.08, "along c": 2.2}, "birefringence_at_long_wavelengths": 0.111, "birefringence_at_589_nm": 0.116, "abbe_number": 31, "onset_of_direct_absorption_at_1_per_μm_eV": 4.93, "onset_above_band_gap_eV": 1.67, "onset_of_direct_absorption_at_10_per_μm_eV": 5.44, "direct_absorption_at_589_nm_per_μm": 0, "efficiency_of_an_ideal_solar_cell_0.5_μm_thick_by_direct_absorption_percent": 0.3}, "structure": {"origin_choice": 2, "cell": {"a": 7.437, "b": 12.886, "c": 15.805}, "sites": [["U", "8a", 0.125, 0.125, 0.125], ["Ta", "8b", 0.125, 0.125, 0.625], ["Ta", "16g", 0.125, 0.125, 0.384], ["O", "16f", 0.125, 0.3285, 0.125], ["O", "16g", 0.125, 0.125, 0.006], ["O", "16g", 0.125, 0.125, 0.501], ["O", "32h", 0.0732, 0.2737, 0.8773]], "relaxed_in": "r²SCAN+U (U = 1 eV on uranium)", "starting_structure": "a calculated one from the Open Quantum Materials Database"}, "ground_state": {"method": "r²SCAN+U", "program": "dft", "energy_above_hull_meV_per_atom": 0, "magnetic_order": "ferromagnetic", "kind_of_order_is_decided_in_this_method": false}, "notes_on_the_results": {"notes": ["Every transition is moved up by 1.32 eV, which makes the least direct gap 3.27 eV, as in HSE06. That is also its band gap, to within 0.02 eV.", "The transition across r²SCAN+U's least direct gap, at a point near k = (0.53, 0, 0), is forbidden or nearly so: its Kane energy 2|p|²/m is under 0.01 eV. The first transition at that point whose mean Kane energy is 1 eV or more lies 2.54 eV higher.", "Direct absorption that is under 1 per μm, but can still matter in a thick piece, begins at the least direct gap of 3.27 eV.", "Some polarisation reaches 1 per μm at 4.31 eV, but from 4.40 to 4.87 eV none does, and only at 5.03 eV do they all. By axis, it is first reached at 4.31 eV along a, 5.03 eV along b and 4.87 eV along c. In between, the strongest absorption falls back to 0.35 per μm, at 4.70 eV.", "Up to 10 eV, the mean ε₂, smoothed by 0.1 eV, has a peak of 7.0 at 7.0 eV.", "A weaker band lies below the main absorption, and the onset at 1 per μm may be either's.", "The remaining notes are on the crystal's structure and ground state.", "The magnetic order is undecided, since the lowest states are too close to rank with confidence."]}, "run_times": {"this_property": ["HSE06 single point with band energies, 2 runs (28 atoms, 3×3×3 k-mesh, bands at 6 k-points, spin-polarised): 6.5 to 7.5 min each on 16 vCPUs (Intel Xeon).", "PBEsol+U single point, 2 runs (28 atoms, 2×2×2 k-mesh, spin-polarised): 24 to 33 s each on 4 vCPUs (Intel Xeon).", "PBEsol+U search for the lowest filling of the orbitals (28 atoms, 2×2×2 k-mesh, spin-polarised, light settings): 3.0 min on 4 vCPUs (Intel Xeon).", "r²SCAN+U single point with independent-particle optics, 2 runs (28 atoms, 5×5×5 k-mesh, spin-polarised): 65 s (1 k-point for the optics, 94 empty bands) and 27 min (136 empty bands, k·p interpolation between the k-points) on 16 vCPUs (Intel Xeon).", "Together these used 11 vCPU-hours."]}}